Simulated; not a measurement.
{"formula": "La2Mg17", "space_group": "P6_3/mmc", "property": "orbital make-up of the electronic states", "method": {"name": "r²SCAN, with Löwdin's projections of the states", "program": "our DFT code", "known_error": "In our tests on 61 crystals, our DFT code and VASP agreed within 0.05 eV on a centre and 1 point on a share nine times in ten, but another choice of orbitals often changes a share by 10 to 60% of itself, and typically moves a centre by 0.1 eV, or by 0.3 for an early metal's d and 0.7 for a metal's p."}, "notes": ["Our DFT code projects the states on free atoms' orbitals, made orthogonal by Löwdin's method, and our own script averages over energy, so counts and shares are approximate.", "A shell's centre is the mean energy of the middle 80% of its filled states, over all its element's atoms, and its marks are the means around their 10% and 90% points. Its count includes its share of the bonds, so a formally empty shell has one too.", "Energies are from the Fermi level, and states are counted down to −12 eV, or −17 for La 5d. A shell may have gaps between its marks, so its centre is a mean and needn't be a level. Weight in a distant band can pull a mark far out, and the centre too.", "Densities of states are of both spins, and are converged to about 5%, except beside narrow peaks and in dips. Those at the Fermi level are averaged over about 0.1 eV, so beside a steep edge they take in its tail.", "The d shell of La is wide enough to take in part of the neighbours' states, so its weight in the filled states and at the Fermi level can be too high.", "The f shell of La is empty in the free atom, so its count is mixed in from other states, and its weight in the filled states and at the Fermi level depends much on the projection."], "caution": "Some of these results are doubtful; see the notes after them.", "structure": {"cell": {"a": 10.345, "c": 10.146}, "sites": [["La", "2b", 0, 0, 0.25], ["La", "2c", "1/3", "2/3", 0.25], ["Mg", "4f", "1/3", "2/3", 0.6015], ["Mg", "6g", 0.5, 0, 0], ["Mg", "12j", 0.3658, 0.0373, 0.25], ["Mg", "12k", 0.1628, 0.3256, 0.0214]], "relaxed_in": "r²SCAN", "starting_structure": "a calculated one from the Materials Project"}, "values": {"filled_shells": {"La 5d": {"electrons_per_atom": 3.1, "centre_eV": -1.15, "lower_mark_eV": -3.2, "upper_mark_eV": -0.2}, "La 4f": {"electrons_per_atom": 0.1, "centre_eV": -0.77, "lower_mark_eV": -2.4, "upper_mark_eV": -0.1}}, "states_at_the_fermi_level_per_eV_per_atom": 0.43, "mean_states_per_eV_per_atom_in_ranges_from_the_fermi_level": {"−1.5 to 0 eV": 0.52, "−0.3 to 0 eV": 0.51, "0 to 0.3 eV": 0.36, "0 to 1.5 eV": 0.59}, "shares_at_the_fermi_level_percent": {"La 5d": 34, "La 4f": 2, "the rest": 64}, "states_at_the_fermi_level_per_eV_per_atom_of_its_element": {"La 5d": 1.39, "La 4f": 0.097}}, "ground_state": {"method": "r²SCAN", "program": "our DFT code", "energy_above_hull_meV_per_atom": 0, "magnetic_order": "none"}, "notes_on_the_results": {"notes": ["Within 1.5 eV of the Fermi level the density of states, per eV and atom and averaged over about 0.1 eV, is highest (1.76) at the upper end of that range. Within 1.5 eV of the Fermi level it is lowest (0.30) at +0.35 eV.", "The rest of the states lies in shells that aren't named, such as most elements' outer s, or in no orbital, as between the atoms. At the Fermi level it is so large that the named shells are a poor description. Most metals' empty p shells aren't projected on, so their neighbours' counts and shares take in part of that weight."]}, "run_times": {"this_property": ["Our DFT code, r²SCAN single point with density of states (38 atoms, 4×4×4 k-mesh, 448-point k-mesh for the density of states): 68 s on 16 vCPUs (AMD EPYC)."]}}